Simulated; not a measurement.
{"material": "amorphous Ca₇₀Zr₂₀Fe₁₀", "nominal_atomic_percent": {"Ca": 70.0, "Fe": 10.0, "Zr": 20.0}, "how_its_cells_were_made": "The learned potential PET-OMat-S 1.0 cooled 6 melts of about 100 atoms (starting temperature 1700 to 2100 K) at 19 to 23 K/ps, with its pressure corrected to DFT's, to 45% of their starting temperature, and then to 300 K in a few ps. VASP, in r²SCAN at one k-point, with collinear spin from a ferromagnetic start, then relaxed each glass's atoms and volume at 0 K. So fast a quench leaves more disorder than a real glass has, and the composition may really crystallise or unmix.", "caution": "Some of these results are doubtful; see the notes after them.", "cell": "Number 1 of 6. One cell's values scatter about the glass's.", "atoms_in_the_cell": {"Ca": 70, "Fe": 10, "Zr": 20}, "structure": {"method": "A learned potential's quench, relaxed in r²SCAN by VASP.", "cubic_cell_side_angstrom": 15.364, "positions_angstrom": {"Ca": [[11.19, 13.72, 8.56], [1.12, 6.09, 11.99], [0.68, 1.41, 12.43], [4.0, 7.85, 13.59], [14.35, 0.9, 8.41], [3.84, 4.01, 3.05], [3.14, 13.99, 2.25], [4.28, 14.83, 13.41], [10.57, 5.04, 13.0], [7.44, 2.57, 12.84], [8.38, 14.68, 6.15], [0.91, 10.3, 12.06], [13.49, 4.41, 10.1], [13.1, 7.54, 12.01], [3.36, 2.07, 6.77], [4.07, 8.07, 2.23], [11.28, 1.33, 11.8], [12.63, 14.96, 15.04], [5.59, 0.68, 4.4], [6.31, 5.17, 0.45], [14.03, 13.7, 11.39], [7.73, 11.67, 8.79], [5.0, 11.88, 5.0], [9.91, 2.5, 0.12], [10.19, 2.11, 8.22], [13.2, 10.5, 9.63], [7.77, 15.03, 10.45], [13.75, 3.65, 14.09], [0.78, 13.28, 14.67], [14.05, 9.0, 5.77], [4.63, 1.77, 10.34], [1.57, 3.48, 9.4], [10.2, 11.98, 0.62], [13.21, 10.84, 14.02], [1.32, 11.24, 8.27], [10.22, 8.62, 14.25], [5.79, 1.4, 0.76], [1.85, 14.27, 5.82], [9.48, 0.33, 2.79], [10.95, 9.0, 2.81], [7.22, 9.03, 0.83], [12.24, 0.55, 5.39], [13.84, 11.23, 2.3], [10.77, 12.51, 4.29], [10.55, 12.43, 11.99], [4.97, 14.07, 7.93], [4.09, 11.3, 15.11], [13.32, 7.02, 0.59], [4.21, 11.87, 10.98], [9.96, 5.63, 1.85], [13.93, 12.67, 6.27], [1.49, 5.42, 0.39], [14.75, 14.68, 2.94], [12.87, 5.87, 4.33], [9.81, 8.69, 10.5], [8.42, 14.68, 14.24], [1.92, 14.56, 9.85], [3.81, 3.67, 13.33], [12.96, 2.79, 2.3], [1.75, 10.67, 4.21], [0.98, 9.21, 0.37], [0.36, 2.83, 4.83], [7.36, 6.36, 12.54], [5.91, 8.74, 10.55], [7.75, 9.79, 4.52], [1.45, 1.68, 0.79], [1.14, 6.62, 3.92], [7.31, 11.21, 13.13], [10.65, 9.93, 7.01], [6.88, 12.98, 1.93]], "Fe": [[7.88, 2.45, 5.46], [10.84, 4.94, 7.0], [5.15, 3.94, 8.18], [7.75, 6.58, 9.51], [7.25, 6.84, 5.83], [8.59, 4.95, 4.51], [9.47, 7.18, 8.05], [6.02, 6.12, 7.9], [4.24, 7.64, 8.11], [1.89, 6.33, 8.92]], "Zr": [[7.1, 4.11, 9.9], [7.14, 6.58, 3.48], [15.13, 7.65, 9.18], [15.35, 5.58, 7.14], [10.39, 3.37, 4.9], [7.2, 8.57, 7.56], [1.86, 8.25, 6.81], [10.19, 5.28, 9.57], [6.76, 1.98, 7.65], [12.26, 6.84, 7.76], [9.83, 6.92, 5.46], [4.31, 5.62, 10.06], [5.86, 4.46, 5.58], [4.46, 10.07, 7.77], [8.31, 4.67, 7.2], [2.7, 8.45, 9.87], [4.91, 7.83, 5.59], [7.69, 3.27, 3.13], [12.91, 3.79, 6.8], [3.18, 5.48, 6.85]]}}, "density": {"method": "The volume that VASP's r²SCAN gave after the learned potential's quench.", "known_error": "Against 31 measured amorphous metals it was 3% high on average, and its root-mean-square error in a change was 9%.", "g_per_cm3": 2.38}, "notes_on_the_results": {"caution": ["Some or all of this alloy's cells have partly unmixed, into domains about as wide as a cell. So the values can depend on the cell's size, and needn't be a uniform glass's."]}}